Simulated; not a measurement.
{"formula": "C16H24Cu3N2O22", "space_group": "P-1", "property": "magnetic ground state among collinear orders", "method": {"name": "r²SCAN+rVV10", "program": "dft", "known_error": "On insulators without a U in our tests, it told rightly whether a magnet has a net moment or is an antiferromagnet in 124 of 135, missed measured ordered moments by 0.4 μB on average, and gave an order to 9 of 22 that really have none. Its competing phases and elements may have used any of our builds. Put on one zero, their energies agreed within 0.13 meV per atom in nine of ten, but about one magnetic run in fifty ended in another state."}, "notes": ["The moments are spins alone, and a site's is that within a sphere whose radius is about 0.4 of its atom's shortest bond.", "A label such as Cu1 counts that element's sites, in the structure's order.", "r²SCAN binds monovalent Cu in oxides too weakly against divalent Cu and the metal, by about 0.1 eV for each Cu atom in our test against measurement. So it makes Cu₂O unstable against CuO and Cu, though the real one is stable.", "Without a U, the gap in r²SCAN+rVV10 of a compound with moments on an open d shell can be several times too narrow."], "caution": "Some of these results are doubtful; see the notes after them.", "structure": {"cell": {"a": 7.262, "b": 7.916, "c": 11.165, "alpha": 74.81, "beta": 82.99, "gamma": 76.18}, "sites": [["N", "2i", 0.4204, 0.4019, 0.4153], ["H", "2i", 0.0877, 0.4787, 0.6429], ["H", "2i", 0.1065, 0.563, 0.7531], ["H", "2i", 0.0671, 0.205, 0.4874], ["H", "2i", 0.0989, 0.2648, 1.0148], ["H", "2i", 0.232, 0.5079, 0.9914], ["H", "2i", 0.2584, 0.0878, 0.3147], ["H", "2i", 0.4055, 0.8166, 0.1238], ["H", "2i", 0.3591, 0.7576, 0.0066], ["H", "2i", 0.3398, 0.3773, 0.107], ["H", "2i", 0.3016, 0.1669, 0.8787], ["H", "2i", 0.4955, 0.8001, 0.364], ["H", "2i", 0.4429, 1.0008, 0.8414], ["Cu", "1a", 0, 0, 0], ["Cu", "2i", 0.1249, 0.634, 0.1819], ["C", "2i", 0.0666, 0.0565, 0.7302], ["C", "2i", 0.1684, 0.0779, 0.5067], ["C", "2i", 0.1867, 0.981, 0.63], ["C", "2i", 0.2757, 0.0125, 0.4104], ["C", "2i", 0.317, 0.8163, 0.6602], ["C", "2i", 0.3407, 0.7133, 0.7947], ["C", "2i", 0.4074, 0.8518, 0.4375], ["C", "2i", 0.4282, 0.7585, 0.561], ["O", "2i", -0.024, 0.2173, 0.7005], ["O", "2i", 0.0129, 0.5407, 0.7028], ["O", "2i", 0.0656, 0.9513, 0.8362], ["O", "2i", 0.0957, 0.2149, 0.945], ["O", "2i", 0.2147, 0.4531, 0.0821], ["O", "2i", 0.302, 0.7846, 0.0857], ["O", "2i", 0.2499, 0.5926, 0.839], ["O", "2i", 0.3119, 0.4382, 0.5029], ["O", "2i", 0.4067, 0.4939, 0.308], ["O", "2i", 0.452, 0.7581, 0.8536], ["O", "2i", 0.4268, 0.1291, 0.8326]], "relaxed_in": "r²SCAN+rVV10", "starting_structure": "a measured one from the Crystallography Open Database"}, "values": {"magnetic_order": "ferrimagnetic", "kind_of_order_is_decided_in_this_method": false, "net_moment_μB_per_formula_unit": 1.0, "magnetisation_T": 0.019, "site_moments_μB": {"Cu1": -0.69, "Cu2": 0.74, "O1": 0.05, "O3": -0.04, "O4": -0.03}, "list_of_orders": [{"order": "spins opposed in none of the Cu1–Cu2 pairs at 3.07 Å, all of the Cu2–Cu2 pairs at 5.69 Å, none at 6.65 Å and none at 7.02 Å", "energy_meV_per_magnetic_atom": -0.4}, {"order": "spins opposed in none of the Cu1–Cu2 pairs at 3.07 Å, all of the Cu2–Cu2 pairs at 5.69 Å, none at 6.65 Å and all at 7.02 Å", "energy_meV_per_magnetic_atom": -0.4}, {"order": "spins opposed in none of the Cu1–Cu2 pairs at 3.07 Å, all of the Cu2–Cu2 pairs at 5.69 Å, all at 6.65 Å and none at 7.02 Å", "energy_meV_per_magnetic_atom": -0.4}, {"order": "the ground state's order (spins opposed in all of the Cu1–Cu2 pairs at 3.07 Å, none of the Cu2–Cu2 pairs at 5.69 Å, none at 6.65 Å and none at 7.02 Å)", "energy_meV_per_magnetic_atom": -0.2}, {"order": "parallel spins", "energy_meV_per_magnetic_atom": 0}]}, "ground_state": {"method": "r²SCAN+rVV10", "program": "dft", "energy_above_hull_meV_per_atom": 226}, "notes_on_the_results": {"notes": ["By their coarse meshes of k-points, the list's energies can be several meV off.", "The lowest orders that were compared lie within 1 meV per magnetic atom of each other, so in this method the crystal would order only below about 10 K, if at all, unless other pairs of spins couple more strongly.", "The crystal's relaxation moved far from the starting structure.", "The magnetic order is undecided, since the lowest states are too close to rank with confidence. One of them has opposed spins and no net moment, and the values are for another. Spins are opposed in all of the Cu1–Cu2 pairs at 3.07 Å.", "No state is clearly lower than this one, of those found from 19 collinear starts. The list's distances and energies, per Cu, are from rougher runs with fewer k-points, on the structure relaxed from parallel spins. With the two compared states relaxed and with the full k-points, this state lies 0.3 meV per Cu below parallel spins. The list leaves out further states, from −0.4 up."]}}